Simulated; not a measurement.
{"material": "amorphous SiO₂/largely crystalline HfO₂ with an oxide layer of 50% Ce and 50% Yb, at 3.6×10¹⁴ cations/cm²", "family": "thinner and thicker dipole layers between amorphous silica and largely crystalline hafnia", "design": {"dopant": "Ce", "codopant": "Yb", "share": 50, "cations": 4}, "added_cations_1e14_per_cm2": {"Ce": 1.81, "Yb": 1.81}, "method": "Learned potentials made this structure. NEP89 quenched the two films, and PET-MAD relaxed them, and then, with every mass set to 25 u, melted the middle of the stack at 5000 K, held it at 3200 K for 4.5 ps, cooled it to 1400 K in 9 ps and then to 100 K, and relaxed it. r²SCAN in VASP at 420 eV (PAW, Γ point, dipole correction) then relaxed it for up to 12 steps, towards 0.12 eV/Å. Atoms tagged 0 stayed where the potentials put them, and those tagged 2 moved as one body. A threshold shift is the vacuum step of a blank, which is the same stack with a layer of HfO₂, less this stack's. The learned potential is poor for open 4f shells, so it melted Lu in place of Yb, and only the DFT relaxation tells the two apart. There Yb is trivalent, with its 4f electrons held in the core, so their levels are left out of the gap. Our DFT code has no PAW file of Eu, Gd or Yb with 4f in the core, so VASP calculated these cells. The undoped ones are our DFT code's. The blank's layer has as many cations as this one. What HSE06 adds to the blank is taken from a blank with eight. No cell was tested for whether bonds still join the silica to the hafnia.", "check_against_measurements": "At this dose the method failed its check. With La, Al and Y, mean shifts from the blank were 0.165 V off, where predicting no shift gives 0.166, though the three came out in the measured order. From the stack with no layer, which wasn't the check's zero, they were 0.05 V off. The measured values were interpolated or scaled from other doses, and the other elements and quantities are unchecked at this one. No measured shift was compared for Ce. No measured shift was compared for Yb.", "limits": "There is no silicon channel, gate metal or fixed charge, and the layer was put at the interface by hand. The potentials have no explicit long-range electrostatics. PET-MAD's energies favour large dipoles more than r²SCAN's do, so it probably exaggerates differences between layers. The slab's free faces can set its gap. The melt's height is fixed by an assumed volume for each oxide, which the added thickness mostly repeats.", "note": "This is one small glass. Its step scatters from glass to glass by 0.6 to 1.2 V, depending on the layer, so only the mean of many is a prediction. A state's shares are of its weight inside VASP's PAW spheres, and another division would give other shares.", "zero_of_the_shifts": "The blank only adds HfO₂ to HfO₂, which should shift nothing, yet its vacuum step lies 0.21 ± 0.05 V from that of the stack with no layer, for an unknown cause. So the zero of these shifts is unsure by about that much, and those from the blank were mostly more negative than the measured ones.", "threshold_shift_of_all_cells_V": {"mean": -0.228, "standard_error": 0.074, "cells": 122, "mean_from_the_stack_with_no_layer": -0.015}, "r2SCAN": {"vacuum_step_hafnia_less_silica_eV": -0.507, "slab_gap_eV": 0.845, "highest_filled_state_shares": {"Si": 0.0, "O": 0.92, "Hf": 0.07, "Yb": 0.01, "Ce": 0.0}, "lowest_empty_state_shares": {"Si": 0.0, "O": 0.02, "Hf": 0.0, "Yb": 0.0, "Ce": 0.98}, "threshold_shift_V": -1.095, "largest_force_left_eV_per_angstrom": 0.181, "dopants": {"Ce": {"effective_coordination_number": 4.44, "oxygen_bond_angstrom": 2.19, "share_of_its_oxygens_on_Si": 0.6, "share_of_its_oxygens_on_Hf": 0.5}, "Yb": {"effective_coordination_number": 4.41, "oxygen_bond_angstrom": 2.144, "share_of_its_oxygens_on_Si": 0.82, "share_of_its_oxygens_on_Hf": 0.27}}, "Si_O_Si_bridges": 40, "oxygens_on_one_Si": 17, "O_O_bonds": 0}, "structure_from_the_learned_potentials": {"cell_angstrom": [10.5, 10.5, 28.0], "elements": "Si Si O O Si O O Si O Si Si Si O O O O Si Si O O O O Si O O O O O Si O Si O O O O O Si O Si O Si O O O O O O O O O Si O Si Si Si Si O Si O O O O O Si Si O O O O O O Si O O O O O O Hf O O O O O Hf O O Hf O Hf O O Hf O O O Hf Hf O Hf Hf O O Hf O O O O Hf Hf O Hf Hf Hf O O O O Hf O O O O O O O Hf O Hf Hf O O Hf O O O O Hf Hf Hf O Hf O O O Yb O O O O Ce Ce O Yb O", "tags": "10011110111001011101001010100101101010011100011111101000111000010011101011221221211222222111112112122221121222212121111222111111212221212121112211111111111", "positions_angstrom": [[5.648, 2.791, 15.2], [10.06, 7.42, 6.373], [2.42, 7.739, 7.511], [3.4, 7.086, 12.077], [9.42, 9.502, 15.769], [0.833, 3.226, 9.774], [6.389, 3.807, 10.637], [6.4, 3.985, 6.919], [3.628, 8.031, 9.792], [1.125, 2.402, 11.264], [2.816, 2.643, 13.965], [7.18, 6.887, 6.066], [9.618, 8.591, 7.424], [9.34, 0.245, 14.827], [2.889, 2.609, 8.435], [0.87, 9.616, 10.204], [8.405, 3.957, 14.289], [7.701, 3.686, 9.672], [6.654, 5.325, 5.976], [0.212, 3.759, 12.034], [2.307, 5.9, 5.715], [6.117, 7.909, 5.336], [5.173, 4.773, 11.093], [0.992, 3.598, 6.909], [3.925, 4.301, 10.125], [8.722, 7.001, 5.507], [10.421, 6.292, 11.822], [6.251, 1.048, 8.483], [8.091, 9.01, 7.789], [4.472, 4.79, 12.537], [3.432, 8.661, 8.361], [2.149, 1.218, 10.557], [2.382, 2.822, 12.359], [0.709, 1.144, 8.357], [8.15, 2.089, 9.742], [4.889, 4.062, 7.489], [9.545, 4.891, 11.796], [2.571, 5.163, 8.19], [4.986, 8.916, 5.961], [6.255, 1.333, 15.421], [1.669, 0.26, 9.346], [10.349, 4.543, 18.107], [0.806, 8.001, 5.469], [0.138, 6.085, 7.134], [6.625, 2.439, 6.338], [4.394, 0.018, 12.91], [6.64, 0.538, 11.201], [6.842, 4.028, 15.064], [9.651, 4.312, 15.281], [8.814, 4.625, 10.376], [4.545, 7.543, 11.028], [2.778, 10.134, 8.354], [0.501, 10.036, 11.739], [1.266, 2.675, 8.244], [3.678, 4.028, 8.555], [6.469, 0.862, 6.858], [5.515, 6.292, 10.629], [5.794, 10.02, 12.325], [4.447, 2.753, 14.129], [7.447, 4.266, 8.118], [7.717, 10.283, 6.802], [4.834, 8.659, 7.567], [3.55, 8.438, 5.274], [7.254, 0.686, 9.702], [1.484, 5.181, 6.964], [7.299, 7.582, 7.552], [8.311, 2.587, 13.515], [7.964, 9.755, 9.263], [8.138, 9.425, 16.882], [5.354, 0.035, 5.933], [5.555, 8.698, 11.421], [2.321, 7.546, 5.896], [0.104, 1.149, 11.881], [9.612, 8.092, 14.985], [3.724, 4.394, 22.675], [6.17, 7.889, 22.722], [7.937, 0.744, 18.966], [6.489, 6.137, 20.91], [7.606, 0.889, 21.19], [10.434, 2.304, 16.863], [3.769, 6.134, 20.714], [2.194, 4.051, 14.588], [3.918, 7.989, 14.982], [9.023, 9.636, 20.713], [7.607, 4.388, 21.196], [8.977, 7.889, 22.671], [3.723, 0.89, 22.665], [2.358, 7.886, 21.192], [6.165, 0.884, 22.715], [0.883, 4.045, 16.392], [5.155, 4.474, 18.82], [2.21, 1.333, 14.65], [9.432, 9.541, 18.67], [8.527, 5.086, 13.062], [8.971, 0.891, 22.667], [2.87, 10.056, 16.785], [9.252, 6.156, 18.651], [10.271, 6.136, 22.299], [2.671, 7.928, 19.005], [2.358, 4.388, 21.196], [5.023, 9.634, 22.294], [6.488, 2.639, 20.908], [1.243, 9.637, 20.912], [6.614, 4.482, 17.446], [1.587, 6.597, 13.912], [6.168, 4.384, 22.726], [7.622, 2.654, 17.322], [9.017, 2.642, 20.714], [5.02, 6.135, 22.302], [2.355, 0.889, 21.195], [3.768, 2.645, 20.716], [6.502, 7.788, 17.526], [7.61, 7.886, 21.196], [3.864, 2.834, 18.533], [1.239, 6.136, 20.905], [0.108, 9.78, 16.861], [5.102, 7.768, 18.88], [7.816, 7.965, 19.079], [9.233, 2.576, 18.529], [8.975, 4.394, 22.672], [3.771, 9.634, 20.71], [1.238, 2.637, 20.905], [2.634, 0.856, 19.041], [5.1, 1.13, 18.432], [10.33, 7.771, 18.637], [10.468, 0.834, 18.891], [1.408, 0.891, 17.363], [7.828, 6.165, 17.173], [10.27, 9.636, 22.301], [3.681, 6.154, 18.573], [0.92, 7.884, 22.722], [0.914, 0.889, 22.724], [5.02, 2.637, 22.301], [2.646, 4.43, 19.157], [0.918, 4.385, 22.722], [7.935, 4.394, 19.1], [3.727, 7.888, 22.664], [3.899, 9.596, 18.482], [10.269, 2.637, 22.299], [0.065, 7.734, 13.307], [5.236, 6.202, 16.864], [6.665, 0.728, 17.29], [6.494, 9.635, 20.902], [9.017, 6.139, 20.714], [5.021, 3.325, 16.624], [3.104, 9.906, 14.39], [2.463, 5.673, 16.835], [5.547, 9.507, 17.114], [2.378, 2.719, 17.136], [9.63, 9.269, 12.165], [3.662, 6.101, 15.087], [2.216, 5.293, 12.203], [1.44, 9.333, 12.928], [8.47, 0.615, 13.029], [6.913, 9.82, 13.427]]}, "structure_after_r2SCAN": {"cell_angstrom": [10.5, 10.5, 28.0], "elements": "Si Si O O Si O O Si O Si Si Si O O O O Si Si O O O O Si O O O O O Si O Si O O O O O Si O Si O Si O O O O O O O O O Si O Si Si Si Si O Si O O O O O Si Si O O O O O O Si O O O O O O Hf O O O O O Hf O O Hf O Hf O O Hf O O O Hf Hf O Hf Hf O O Hf O O O O Hf Hf O Hf Hf Hf O O O O Hf O O O O O O O Hf O Hf Hf O O Hf O O O O Hf Hf Hf O Hf O O O Yb O O O O Ce Ce O Yb O", "tags": "10011110111001011101001010100101101010011100011111101000111000010011101011221221211222222111112112122221121222212121111222111111212221212121112211111111111", "positions_angstrom": [[5.965, 2.928, 14.908], [10.06, 7.42, 6.373], [2.42, 7.739, 7.511], [3.589, 7.118, 12.11], [9.735, 9.651, 15.486], [0.858, 3.236, 9.756], [6.476, 3.816, 10.614], [6.4, 3.985, 6.919], [3.664, 8.05, 9.8], [1.202, 2.41, 11.223], [3.068, 2.677, 13.794], [7.18, 6.887, 6.066], [9.618, 8.591, 7.424], [9.607, 0.37, 14.513], [2.889, 2.609, 8.435], [0.826, 9.619, 10.145], [8.68, 4.175, 14.053], [7.767, 3.675, 9.634], [6.654, 5.325, 5.976], [0.368, 3.831, 11.981], [2.307, 5.9, 5.715], [6.117, 7.909, 5.336], [5.272, 4.801, 11.031], [0.992, 3.598, 6.909], [3.992, 4.325, 10.108], [8.722, 7.001, 5.507], [10.691, 6.322, 11.437], [6.251, 1.048, 8.483], [8.091, 9.01, 7.789], [4.64, 4.842, 12.502], [3.432, 8.661, 8.361], [2.18, 1.192, 10.524], [2.524, 2.837, 12.228], [0.709, 1.144, 8.357], [8.21, 2.084, 9.682], [4.889, 4.062, 7.489], [9.75, 4.975, 11.587], [2.571, 5.163, 8.19], [4.986, 8.916, 5.961], [6.727, 1.533, 15.068], [1.66, 0.248, 9.325], [10.719, 4.733, 17.8], [0.806, 8.001, 5.469], [0.138, 6.085, 7.134], [6.625, 2.439, 6.338], [4.453, 0.01, 12.819], [6.672, 0.6, 11.172], [7.105, 4.232, 14.775], [9.941, 4.434, 15.034], [8.917, 4.618, 10.263], [4.658, 7.571, 10.98], [2.778, 10.134, 8.354], [0.455, 10.055, 11.677], [1.266, 2.675, 8.244], [3.678, 4.028, 8.555], [6.469, 0.862, 6.858], [5.596, 6.312, 10.524], [5.878, 10.032, 12.284], [4.704, 2.74, 13.915], [7.447, 4.266, 8.118], [7.717, 10.283, 6.802], [4.834, 8.659, 7.567], [3.55, 8.438, 5.274], [7.29, 0.7, 9.674], [1.484, 5.181, 6.964], [7.299, 7.582, 7.552], [8.513, 2.891, 13.13], [7.972, 9.756, 9.257], [8.489, 9.628, 16.621], [5.354, 0.035, 5.933], [5.688, 8.717, 11.352], [2.321, 7.546, 5.896], [0.131, 1.189, 11.821], [9.795, 8.174, 14.807], [4.124, 4.556, 22.322], [6.569, 8.05, 22.37], [8.319, 0.926, 18.629], [6.889, 6.298, 20.557], [8.006, 1.05, 20.837], [10.785, 2.467, 16.565], [4.168, 6.295, 20.361], [2.494, 4.143, 14.341], [4.12, 8.061, 14.759], [9.422, 9.798, 20.36], [8.006, 4.55, 20.843], [9.376, 8.051, 22.318], [4.122, 1.051, 22.312], [2.757, 8.047, 20.839], [6.564, 1.046, 22.362], [1.216, 4.193, 16.133], [5.533, 4.629, 18.502], [2.417, 1.413, 14.536], [9.831, 9.707, 18.355], [8.863, 5.426, 12.914], [9.37, 1.052, 22.314], [3.207, 10.157, 16.503], [9.608, 6.341, 18.316], [10.67, 6.298, 21.946], [3.068, 8.075, 18.663], [2.757, 4.55, 20.844], [5.422, 9.796, 21.941], [6.888, 2.8, 20.555], [1.642, 9.799, 20.559], [6.983, 4.643, 17.152], [1.569, 6.584, 13.686], [6.568, 4.545, 22.373], [7.977, 2.823, 17.003], [9.416, 2.804, 20.361], [5.419, 6.297, 21.949], [2.754, 1.05, 20.842], [4.167, 2.806, 20.363], [6.876, 7.959, 17.203], [8.009, 8.048, 20.843], [4.229, 2.991, 18.216], [1.638, 6.298, 20.552], [0.478, 9.955, 16.492], [5.49, 7.912, 18.545], [8.204, 8.121, 18.738], [9.586, 2.729, 18.207], [9.374, 4.556, 22.319], [4.17, 9.796, 20.357], [1.637, 2.799, 20.552], [3.028, 1.012, 18.695], [5.49, 1.321, 18.098], [10.7, 7.941, 18.259], [10.851, 0.989, 18.553], [1.778, 1.06, 17.034], [8.176, 6.32, 16.852], [10.669, 9.798, 21.948], [4.071, 6.308, 18.251], [1.319, 8.046, 22.369], [1.313, 1.05, 22.371], [5.419, 2.799, 21.948], [3.032, 4.601, 18.814], [1.317, 4.546, 22.369], [8.321, 4.557, 18.758], [4.126, 8.049, 22.311], [4.275, 9.742, 18.165], [10.668, 2.799, 21.946], [0.015, 7.686, 13.07], [5.618, 6.348, 16.536], [7.043, 0.897, 16.984], [6.893, 9.797, 20.549], [9.416, 6.3, 20.361], [5.357, 3.469, 16.326], [3.114, 9.86, 14.231], [2.873, 5.793, 16.497], [5.921, 9.686, 16.838], [2.723, 2.885, 16.85], [9.577, 9.29, 12.069], [4.123, 6.138, 14.816], [2.309, 5.344, 12.141], [1.408, 9.289, 12.805], [8.454, 0.825, 12.932], [7.013, 9.865, 13.372]]}, "run_times": ["melt and quench of 2 cells with the learned potential PET-MAD, 64 runs (155 atoms): 1,972 to 4,486 s each on 4 vCPUs (AMD EPYC, Intel Xeon).", "r²SCAN relaxation in VASP, 128 runs (155 atoms): 1,279 to 12,850 s each on 16 vCPUs (AMD EPYC, Intel Xeon).", "HSE06 single point in VASP, 4 runs (155 atoms): 1,274 to 2,523 s each on 16 vCPUs (AMD EPYC, Intel Xeon)."]}